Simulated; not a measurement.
{"formula": "K2UO2S2", "space_group": "C2/m", "property": "refractive index and optical absorption", "method": {"name": "r²SCAN by independent particles, moved to HSE06's gap, without excitons, local fields, phonons or spin–orbit coupling", "program": "dft", "known_error": "In our tests on 54 crystals with direct gaps over 1.2 eV, it missed the refractive index measured below the gap by 3% on average, while Abbe numbers were about a quarter too high, and absorption near the edge was often only half the measured."}, "notes": ["With an empty 5f shell, the real absorption can begin far under HSE06's gap. UO₃'s begins about 1 eV under it (Wei et al., Chem. Sci. 16, 6744, 2025), and uranyl salts absorb from 2.5 eV (Skrodzki et al., Sci. Rep. 8, 11629, 2018), though our HSE06 gives UO₂F₂ a gap of 5.0 eV. If p, d or f levels of uranium form a band edge, spin–orbit coupling mixes them, which can brighten a weak or forbidden transition, though not one that parity forbids. r²SCAN misplaces the f levels of uranium, so the transitions from or to them are unreliable.", "The onsets share the error of HSE06's gap. In our three tests on gaps that end in an empty f level, HSE06 without spin–orbit coupling lay 0 to 1.1 eV above the measured optical gap.", "Coordinates of k are in the reciprocal axes of the conventional cell.", "The remaining notes are on the crystal's structure and ground state.", "The gap in r²SCAN is typically 20 to 30% too narrow, by our tests.", "With spin–orbit coupling a gap in r²SCAN is usually too narrow, so it needn't be nearer the real one than the gap without."], "caution": "Some of these results are doubtful; see the notes after them.", "structure": {"cell": {"a": 12.578, "b": 4.069, "c": 7.336, "beta": 120.65}, "sites": [["K", "4i", 0.1798, 0, 0.7006], ["U", "2a", 0, 0, 0], ["O", "4i", 0.1618, 0, 0.0686], ["S", "4i", 0.4525, 0, 0.7225]], "relaxed_in": "r²SCAN", "starting_structure": "a guess, made by putting other elements into another crystal's structure, and relaxing or resizing it with learned potentials"}, "values": {"refractive_index_at_long_wavelengths": 2.07, "electronic_permittivity": 4.27, "refractive_index_at_589_nm": 2.24, "refractive_index_at_589_nm_by_polarisation": {"at 18° from a": 1.95, "at 12° from c": 2.2, "along b": 2.53}, "birefringence_at_long_wavelengths": 0.349, "birefringence_at_589_nm": 0.58, "abbe_number": null, "onset_of_direct_absorption_at_1_per_μm_eV": 2.71, "onset_above_band_gap_eV": 0.06, "onset_of_direct_absorption_at_10_per_μm_eV": 2.81, "direct_absorption_at_589_nm_per_μm": 0, "efficiency_of_an_ideal_solar_cell_0.5_μm_thick_by_direct_absorption_percent": 8.2}, "ground_state": {"method": "r²SCAN", "program": "dft", "energy_above_hull_meV_per_atom": 0, "magnetic_order": "none"}, "notes_on_the_results": {"notes": ["Every transition is moved up by 1.04 eV, which makes the least direct gap 2.71 eV, as in HSE06. The band gap in HSE06 is 2.65 eV, and without phonons nothing is absorbed between the two.", "The transition across r²SCAN's least direct gap, at the zone-boundary point k = (0, 0, 0.5), is weak: its Kane energy 2|p|²/m is 0.02 eV, as a mean over polarisations. The first transition at that point whose mean Kane energy is 1 eV or more lies 2.62 eV higher. But absorption is strong just above that gap, so the transition across the least direct gap doesn't describe the edge.", "The polarisations' onsets lie close together: their spread, from where one reaches 1 per μm to where all do, is 0.08 eV.", "Up to 10 eV, the mean ε₂, smoothed by 0.1 eV, has 7 peaks, of which the lowest in energy and the most prominent are 5.1 at 3.2 eV, 2.9 at 4.1 eV, 2.6 at 4.8 eV and 6.6 at 8.5 eV.", "The mean index rises by 0.2469 from 656 to 486 nm, for an Abbe number of 5.0, which doesn't count, since the crystal absorbs at or near those wavelengths.", "Sunlight (AM1.5G) offers 4.5 mA/cm² above the band gap of 2.65 eV, of which a film 500 nm thick on a mirror, with no reflection at its front, absorbs 3.8 by direct transitions. With only the radiative loss of a perfect absorber with that gap, a film's efficiency would be 8.2%.", "Spin–orbit coupling, which is left out, narrows the least direct gap by 0.34 eV, and may move the onsets by as much. A solar cell's efficiency could be far from this one."]}, "run_times": {"this_property": ["HSE06 single point with band energies (7 atoms, 72 k-points, bands at 6 k-points): 56 s on 16 vCPUs (AMD EPYC).", "r²SCAN single point with independent-particle optics (7 atoms, 108 k-points, 71 bands, k·p interpolation between the k-points): 46 s on 4 vCPUs (Intel Xeon).", "r²SCAN single point with independent-particle optics (7 atoms, 108 k-points, 1 k-point for the optics, 25 empty bands): 16 s on 4 vCPUs (Intel Xeon).", "Together these used 19 vCPU-minutes."]}}